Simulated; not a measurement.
{"formula": "Sc2MoNi9", "space_group": "P4/mmm", "property": "Bader charges", "method": {"name": "r²SCAN, with Bader's analysis of the density", "program": "our DFT code", "known_error": "In our tests on over 100 crystals, our DFT code's and VASP's mean charges of an element differed by 0.01 e in the median, and by about 0.3 e at most, in perchlorates, where our DFT code's match a calculation with all the electrons."}, "notes": ["Sites are numbered by element in the order of the structure's list, and are given only where an element's atoms differ by 0.05 e or more.", "A Bader charge is not an oxidation state: in a salt it's usually smaller, and in an alloy it also counts how the atoms share the space.", "Our own script averages the atoms' charges, and gives any maximum of the density on a bond between two like atoms of a non-metal or metalloid to those atoms.", "Electrons between the atoms, as in an electride, count as an atom's unless the density has a maximum there."], "structure": {"cell": {"a": 3.637, "c": 10.97}, "sites": [["Sc", "2g", 0, 0, 0.336], ["Mo", "1a", 0, 0, 0], ["Ni", "1c", 0.5, 0.5, 0], ["Ni", "2e", 0, 0.5, 0.5], ["Ni", "2h", 0.5, 0.5, 0.3277], ["Ni", "4i", 0, 0.5, 0.1569]], "relaxed_in": "r²SCAN", "starting_structure": "a calculated one from the Alexandria database"}, "values": {"mean_charges_e": {"Sc": 1.51, "Mo": 0.76, "Ni": -0.42}, "charges_of_unlike_sites_e": {"Ni1": -0.24, "Ni2": -0.53, "Ni3": -0.52, "Ni4": -0.36}, "mean_basin_volumes_Å3": {"Sc": 9.3, "Mo": 12.9, "Ni": 12.6}}, "ground_state": {"method": "r²SCAN", "program": "our DFT code", "energy_above_hull_meV_per_atom": 27, "magnetic_order": "none"}, "run_times": {"this_property": ["Our DFT code, r²SCAN single point with Bader charges (12 atoms, 588 k-points): 48 s on 4 vCPUs (AMD EPYC)."]}}